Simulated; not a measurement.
{"formula": "WMoS4", "space_group": "P-6m2", "property": "band gap under pressure", "method": {"name": "r²SCAN+rVV10, from cells of slightly less and more volume with the shape and atoms relaxed, at 0 K", "program": "dft", "known_error": "In our tests of r²SCAN on nine mostly stiff crystals without moments, the gap's dE/d ln V was on average 1.0 eV from the measured one and its dE/dP 7 meV per GPa, though a soft crystal's error per GPa can be many times that."}, "notes": ["Its molecules, chains or layers are only weakly bound to one another, so the modulus, and any slope per GPa, is rough.", "The slopes leave out spin–orbit coupling, which can change them."], "caution": "Some of these results are doubtful; see the notes after them.", "values": {"gap_slope_with_pressure_meV_per_GPa": -33.6, "gap_slope_with_log_volume_eV": 1.37, "least_direct_gap_slope_with_log_volume_eV": -1.0, "hydrostatic_bulk_modulus_GPa": 40.9}, "structure": {"cell": {"a": 3.171, "c": 12.464}, "sites": [["W", "1a", 0, 0, 0], ["Mo", "1d", "1/3", "2/3", 0.5], ["S", "2g", 0, 0, 0.3751], ["S", "2h", "1/3", "2/3", 0.1253]], "relaxed_in": "r²SCAN+rVV10", "starting_structure": "a calculated one from the Alexandria database"}, "ground_state": {"method": "r²SCAN+rVV10", "program": "dft", "energy_above_hull_meV_per_atom": 0, "band_gap_eV": 0.99, "band_gap_with_spin_orbit_eV": 0.97, "magnetic_order": "none"}, "notes_on_the_results": {"notes": ["With 2% less and more volume (steps of 0.02 in ln V), and the shape and atoms relaxed, the pressure changes by +0.93 and −0.70 GPa, which is a bulk modulus of 40.9 GPa. Each 1% of volume changes a by 0.10% and c by 0.80%.", "The r²SCAN+rVV10 gap changes by −32 meV when squeezed and by +23 meV when stretched, so dE/d ln V is 1.37 eV and dE/dP is −33.6 meV per GPa.", "The least direct gap changes by +19 meV when squeezed and by −21 meV when stretched, so its dE/d ln V is −1.00 eV and its dE/dP is 24.4 meV per GPa.", "A slope of under 1 eV in the volume is within the method's error, so even its sign is unsure.", "The remaining notes are on the crystal's structure and ground state.", "The crystal's relaxation began in space group P3m1 with 6 atoms in the primitive cell, and ended within 0.03 Å of the higher symmetry of space group P-6m2.", "At its size, the gap in r²SCAN+rVV10 is typically 20 to 40% too narrow, by our tests, and can be under half the real one."]}, "run_times": {"this_property": ["r²SCAN+rVV10 relaxation in a fixed cell, 3 runs (6 atoms, 432 k-points): from 5 s to 7 s (both of those: 3 steps) on 16 vCPUs (AMD EPYC), summing to 18 s.", "r²SCAN+rVV10 relaxation in a fixed cell, 2 runs (6 atoms, 432 k-points, 2 steps): 7 to 10 s each on 4 vCPUs (AMD EPYC).", "r²SCAN+rVV10 single point with band energies, 3 runs (6 atoms, bands at 45 k-points): from 9 s (300 k-points) to 9 s (98 k-points) on 4 vCPUs (AMD EPYC), summing to 27 s.", "Together these used 7.7 vCPU-minutes."]}}